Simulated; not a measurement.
{"material": "amorphous SiO₂/largely crystalline HfO₂ with an oxide layer of 75% Ti and 25% Sr", "family": "dipole layers between amorphous silica and largely crystalline hafnia", "design": {"dopant": "Ti", "codopant": "Sr", "share": 25}, "added_cations_1e14_per_cm2": {"Sr": 1.81, "Ti": 5.44}, "method": "Learned potentials made this structure. NEP89 quenched the two films, and PET-MAD relaxed them, and then, with every mass set to 25 u, melted the middle of the stack at 5000 K, held it at 3200 K for 4.5 ps, cooled it to 1400 K in 9 ps and then to 100 K, and relaxed it. r²SCAN at 500 eV (PAW, Γ point, dipole correction) then relaxed it for up to 12 steps, towards 0.12 eV/Å. Atoms tagged 0 stayed where the potentials put them, and those tagged 2 moved as one body. The undoped stacks' and crystalline oxides' values were calculated beforehand in the DFT code, with the same PAW files. A threshold shift is the vacuum step of a blank, which is the same stack with a layer of HfO₂, less this stack's.", "check_against_measurements": "This method missed its check: for six elements, differences between mean shifts were 0.32 V off, where 0.25 was allowed and predicting no change gives 0.44. That supports a large change's direction, and not its size. The other quantities are unchecked. Measured with Sr alone, in other stacks: the most negative of five caps of unknown dose (Kirsch et al., Applied Physics Letters, 2008), whose shifts were 0.25 to 0.6 V in size (Sivasubramani et al., VLSI Symposium 2007). Measured with Ti alone, in other stacks: about +0.25 V for 1 nm of its oxide (Maeng et al., Applied Physics Letters 96, 082905, 2010).", "limits": "There is no silicon channel, gate metal or fixed charge, and the layer was put at the interface by hand. The potentials have no explicit long-range electrostatics. PET-MAD's energies favour large dipoles more than r²SCAN's do, so it probably exaggerates differences between layers. The slab's free faces can set its gap. The melt's height is fixed by an assumed volume for each oxide, which the added thickness mostly repeats.", "note": "This is one small glass. Its step scatters from glass to glass by 0.6 to 1.2 V, depending on the layer, so only the mean of many is a prediction. A state's shares are as the DFT code divides it among the atoms, and another division would give other shares.", "zero_of_the_shifts": "The blank only adds HfO₂ to HfO₂, which should shift nothing, yet its vacuum step lies 0.26 ± 0.05 V from that of the stack with no layer, for an unknown cause. So the zero of these shifts is unsure by about that much, and those from the blank were mostly more negative than the measured ones.", "threshold_shift_of_all_cells_V": {"mean": -0.443, "standard_error": 0.079, "cells": 128, "mean_from_the_stack_with_no_layer": -0.178}, "r2SCAN": {"vacuum_step_hafnia_less_silica_eV": -1.307, "slab_gap_eV": 2.244, "highest_filled_state_shares": {"Si": 0.04, "O": 0.95, "Hf": 0.0, "Ti": 0.0, "Sr": 0.01}, "lowest_empty_state_shares": {"Si": 0.0, "O": 0.2, "Hf": 0.04, "Ti": 0.76, "Sr": 0.0}, "threshold_shift_V": -0.097, "largest_force_left_eV_per_angstrom": 0.063, "dopants": {"Sr": {"effective_coordination_number": 4.99, "oxygen_bond_angstrom": 2.563, "share_of_its_oxygens_on_Si": 0.64, "share_of_its_oxygens_on_Hf": 0.55}, "Ti": {"effective_coordination_number": 4.7, "oxygen_bond_angstrom": 1.901, "share_of_its_oxygens_on_Si": 0.19, "share_of_its_oxygens_on_Hf": 0.77}}, "Si_O_Si_bridges": 42, "oxygens_on_one_Si": 12, "O_O_bonds": 0}, "structure_from_the_learned_potentials": {"cell_angstrom": [10.5, 10.5, 29.0], "elements": "Si O Si O O Si Si O Si O O O O Si O Si O O O O Si O Si O O Si Si Si O O O O Si O O Si O O O Si O O O Si O Si O O O O O O O Si Si O O O O O O O Si Si Si O Si O O Si O O O Hf O O O Hf Hf O Hf O O O O O O O O O O Hf O O O Hf O O O Hf O O O O O Hf O O O Hf O Hf O Hf Hf O Hf O O O O O Hf Hf O Hf Hf O O O Hf O Hf Hf O O Hf O O O Hf O Hf Hf O Ti Ti O O Ti O O Ti Ti O Sr O O O O Ti Sr O O O O", "tags": "0000110001101111111110100001111010101101010011010100110011100000000011001221112122121221222111111121221122212212212212111222111122122112212221111111111111111111111111", "positions_angstrom": [[4.75, 7.036, 8.719], [2.42, 5.132, 5.973], [0.911, 1.338, 6.238], [9.968, 1.146, 5.469], [8.001, 9.227, 10.747], [7.416, 5.736, 9.399], [4.015, 5.354, 6.35], [6.361, 6.863, 8.929], [9.177, 10.267, 5.902], [10.026, 8.166, 9.516], [3.816, 9.616, 11.505], [8.077, 5.046, 8.071], [2.369, 3.489, 13.214], [4.355, 0.63, 11.267], [7.136, 1.077, 9.736], [0.689, 7.543, 12.961], [2.321, 4.133, 10.662], [5.756, 5.958, 12.696], [4.651, 0.832, 9.676], [2.048, 8.774, 9.651], [1.264, 4.607, 9.476], [4.184, 5.686, 7.959], [3.016, 8.342, 10.88], [8.884, 2.545, 8.183], [4.571, 6.675, 5.562], [6.017, 2.934, 6.325], [1.333, 4.062, 6.566], [8.246, 0.326, 10.626], [2.098, 7.749, 12.099], [6.576, 4.686, 10.321], [3.139, 1.664, 11.574], [9.097, 10.41, 7.542], [3.088, 3.274, 11.763], [2.568, 8.235, 5.582], [5.61, 0.912, 12.312], [8.727, 3.839, 7.21], [0.763, 8.762, 14.139], [9.685, 0.693, 9.965], [7.56, 3.459, 6.121], [9.035, 7.962, 10.737], [10.188, 4.301, 6.573], [6.953, 3.639, 12.677], [1.618, 2.688, 5.732], [0.97, 7.788, 8.934], [1.406, 6.247, 9.205], [10.463, 8.946, 15.567], [4.386, 8.223, 7.658], [8.972, 8.274, 15.634], [6.209, 0.022, 7.577], [8.314, 1.009, 12.097], [0.701, 8.116, 7.4], [10.209, 9.089, 5.381], [10.348, 4.253, 10.075], [2.067, 2.916, 14.725], [6.171, 10.5, 5.947], [0.667, 1.459, 7.837], [8.345, 6.512, 10.503], [2.465, 4.108, 15.781], [4.094, 7.312, 10.194], [5.818, 1.536, 5.486], [7.659, 10.104, 5.372], [1.819, 3.884, 8.088], [4.148, 8.184, 6.036], [5.887, 1.155, 8.687], [1.2, 8.951, 6.096], [4.926, 4.071, 5.933], [9.696, 1.158, 8.428], [5.078, 9.391, 5.446], [0.472, 6.096, 13.542], [5.952, 4.609, 11.803], [1.77, 10.483, 6.107], [5.759, 2.565, 7.896], [5.04, 5.463, 18.097], [4.28, 2.432, 23.204], [0.279, 9.435, 21.616], [3.738, 4.213, 20.149], [1.754, 0.304, 20.022], [3.377, 9.592, 19.585], [6.946, 7.682, 22.101], [1.95, 2.6, 18.689], [4.282, 5.93, 23.203], [3.136, 0.682, 23.626], [9.9, 8.231, 18.942], [5.578, 7.68, 23.574], [3.067, 1.657, 15.188], [0.282, 5.934, 21.615], [5.53, 9.434, 21.617], [5.925, 2.366, 14.783], [0.327, 4.181, 23.57], [8.056, 2.432, 21.812], [8.058, 5.932, 21.81], [9.367, 1.786, 15.692], [7.334, 0.662, 20.008], [8.201, 4.233, 16.203], [7.803, 2.08, 17.391], [3.54, 6.069, 19.544], [9.382, 3.5, 19.399], [4.47, 0.673, 19.67], [8.386, 4.182, 23.624], [8.55, 6.272, 16.323], [5.527, 2.433, 21.617], [3.138, 7.683, 23.625], [10.29, 5.713, 17.299], [7.231, 7.787, 19.976], [0.276, 2.431, 21.613], [9.531, 2.431, 23.2], [3.135, 4.182, 23.628], [7.278, 9.151, 17.889], [5.577, 4.181, 23.573], [9.534, 9.431, 23.204], [4.707, 7.915, 19.067], [9.531, 5.931, 23.201], [0.33, 0.683, 23.573], [6.646, 4.088, 17.61], [1.694, 4.182, 22.1], [2.808, 9.433, 21.813], [7.006, 9.374, 15.8], [5.53, 5.931, 21.616], [2.196, 7.761, 19.918], [7.56, 5.909, 18.055], [0.03, 2.396, 17.157], [8.388, 0.684, 23.628], [4.282, 9.432, 23.202], [6.944, 0.682, 22.102], [8.464, 2.789, 14.18], [8.493, 9.428, 19.595], [3.838, 5.44, 16.316], [9.644, 0.585, 18.959], [2.805, 2.433, 21.815], [2.809, 5.931, 21.814], [4.688, 2.597, 19.661], [5.578, 0.684, 23.575], [1.694, 0.681, 22.098], [0.902, 7.163, 18.319], [0.514, 2.487, 14.61], [8.056, 9.432, 21.82], [1.696, 7.682, 22.099], [1.557, 5.363, 19.287], [8.387, 7.679, 23.627], [0.329, 7.683, 23.572], [6.944, 4.182, 22.099], [6.637, 3.36, 19.489], [1.11, 0.867, 18.239], [0.458, 3.958, 18.363], [0.959, 8.183, 16.569], [5.913, 6.867, 14.318], [8.338, 2.001, 19.148], [7.845, 0.428, 14.801], [4.584, 3.805, 11.779], [7.083, 1.506, 13.301], [9.879, 8.0, 12.103], [5.243, 10.418, 16.091], [6.38, 7.472, 18.407], [4.768, 1.666, 15.959], [10.393, 0.007, 16.036], [10.208, 4.1, 12.436], [2.847, 6.621, 17.552], [7.732, 5.896, 14.402], [4.14, 6.865, 14.969], [5.702, 4.74, 15.662], [7.14, 4.121, 14.554], [3.092, 9.053, 15.531], [2.607, 10.04, 17.76], [6.58, 7.355, 16.285], [6.204, 8.587, 14.089], [4.928, 2.723, 17.499]]}, "structure_after_r2SCAN": {"cell_angstrom": [10.5, 10.5, 29.0], "elements": "Si O Si O O Si Si O Si O O O O Si O Si O O O O Si O Si O O Si Si Si O O O O Si O O Si O O O Si O O O Si O Si O O O O O O O Si Si O O O O O O O Si Si Si O Si O O Si O O O Hf O O O Hf Hf O Hf O O O O O O O O O O Hf O O O Hf O O O Hf O O O O O Hf O O O Hf O Hf O Hf Hf O Hf O O O O O Hf Hf O Hf Hf O O O Hf O Hf Hf O O Hf O O O Hf O Hf Hf O Ti Ti O O Ti O O Ti Ti O Sr O O O O Ti Sr O O O O", "tags": "0000110001101111111110100001111010101101010011010100110011100000000011001221112122121221222111111121221122212212212212111222111122122112212221111111111111111111111111", "positions_angstrom": [[4.75, 7.036, 8.719], [2.42, 5.132, 5.973], [0.911, 1.338, 6.238], [9.968, 1.146, 5.469], [7.953, 9.173, 10.636], [7.428, 5.732, 9.376], [4.015, 5.354, 6.35], [6.361, 6.863, 8.929], [9.177, 10.267, 5.902], [10.018, 8.118, 9.498], [3.754, 9.597, 11.507], [8.077, 5.046, 8.071], [2.636, 3.556, 13.21], [4.294, 0.605, 11.226], [7.129, 1.08, 9.735], [0.67, 7.548, 12.89], [2.036, 4.059, 10.745], [5.754, 5.732, 12.616], [4.63, 0.807, 9.646], [2.04, 8.791, 9.626], [1.181, 4.627, 9.428], [4.184, 5.686, 7.959], [2.994, 8.321, 10.847], [8.884, 2.545, 8.183], [4.571, 6.675, 5.562], [6.017, 2.934, 6.325], [1.333, 4.062, 6.566], [8.231, 0.265, 10.574], [2.07, 7.65, 12.01], [6.647, 4.606, 10.229], [3.063, 1.631, 11.53], [9.097, 10.41, 7.542], [3.053, 3.245, 11.671], [2.568, 8.235, 5.582], [5.542, 0.87, 12.26], [8.727, 3.839, 7.21], [0.82, 8.823, 13.966], [9.681, 0.667, 9.954], [7.56, 3.459, 6.121], [9.005, 7.936, 10.7], [10.188, 4.301, 6.573], [6.78, 3.404, 12.514], [1.618, 2.688, 5.732], [0.97, 7.788, 8.934], [1.445, 6.255, 9.202], [10.534, 8.96, 15.406], [4.386, 8.223, 7.658], [9.06, 8.252, 15.433], [6.209, 0.022, 7.577], [8.309, 0.838, 12.076], [0.701, 8.116, 7.4], [10.209, 9.089, 5.381], [10.212, 4.358, 9.918], [2.135, 2.905, 14.632], [6.171, 10.5, 5.947], [0.667, 1.459, 7.837], [8.319, 6.489, 10.514], [2.471, 4.062, 15.75], [4.093, 7.309, 10.185], [5.818, 1.536, 5.486], [7.659, 10.104, 5.372], [1.819, 3.884, 8.088], [4.148, 8.184, 6.036], [5.887, 1.155, 8.687], [1.2, 8.951, 6.096], [4.926, 4.071, 5.933], [9.696, 1.158, 8.428], [5.078, 9.391, 5.446], [0.422, 6.132, 13.546], [5.896, 4.458, 11.628], [1.77, 10.483, 6.107], [5.759, 2.565, 7.896], [5.196, 5.468, 17.87], [4.309, 2.338, 22.897], [0.309, 9.341, 21.309], [3.828, 4.151, 19.874], [1.81, 0.207, 19.721], [3.459, 9.52, 19.304], [6.975, 7.588, 21.794], [2.103, 2.495, 18.409], [4.312, 5.836, 22.896], [3.166, 0.588, 23.319], [9.97, 8.173, 18.619], [5.608, 7.586, 23.267], [3.107, 1.624, 15.076], [0.311, 5.84, 21.309], [5.56, 9.34, 21.311], [6.006, 2.293, 14.717], [0.356, 4.087, 23.264], [8.085, 2.338, 21.506], [8.088, 5.838, 21.504], [9.395, 1.811, 15.469], [7.407, 0.581, 19.718], [8.329, 4.146, 15.9], [7.915, 2.084, 17.205], [3.641, 6.014, 19.326], [9.525, 3.472, 19.088], [4.544, 0.603, 19.365], [8.416, 4.088, 23.317], [8.731, 6.2, 16.034], [5.557, 2.339, 21.31], [3.168, 7.589, 23.318], [10.433, 5.629, 17.005], [7.324, 7.669, 19.682], [0.306, 2.337, 21.306], [9.561, 2.337, 22.894], [3.165, 4.088, 23.322], [7.344, 9.068, 17.632], [5.607, 4.087, 23.266], [9.564, 9.337, 22.897], [4.797, 7.864, 18.819], [9.56, 5.837, 22.894], [0.359, 0.589, 23.266], [6.803, 4.031, 17.393], [1.724, 4.088, 21.793], [2.838, 9.339, 21.507], [7.08, 9.312, 15.565], [5.56, 5.837, 21.309], [2.264, 7.693, 19.645], [7.727, 5.844, 17.746], [0.153, 2.34, 16.883], [8.418, 0.59, 23.321], [4.311, 9.338, 22.896], [6.974, 0.588, 21.796], [8.51, 2.764, 13.887], [8.552, 9.353, 19.308], [3.943, 5.373, 16.137], [9.721, 0.528, 18.709], [2.835, 2.339, 21.508], [2.838, 5.837, 21.507], [4.737, 2.53, 19.376], [5.608, 0.59, 23.268], [1.724, 0.587, 21.792], [0.99, 7.086, 18.067], [0.584, 2.525, 14.37], [8.086, 9.338, 21.513], [1.726, 7.588, 21.793], [1.671, 5.284, 19.041], [8.417, 7.585, 23.32], [0.358, 7.589, 23.265], [6.973, 4.088, 21.793], [6.72, 3.348, 19.278], [1.197, 0.781, 17.94], [0.636, 3.885, 18.061], [1.054, 8.154, 16.35], [5.986, 6.799, 14.163], [8.473, 1.958, 18.959], [7.92, 0.42, 14.699], [4.504, 3.776, 11.302], [7.06, 1.464, 13.178], [9.844, 8.004, 12.064], [5.311, 10.322, 15.874], [6.451, 7.362, 18.128], [4.825, 1.576, 15.824], [10.465, 0.01, 15.884], [10.269, 4.132, 12.315], [2.953, 6.562, 17.328], [7.854, 5.851, 14.136], [4.218, 6.803, 14.792], [5.817, 4.73, 15.441], [7.202, 4.122, 14.296], [3.171, 8.999, 15.253], [2.719, 9.981, 17.474], [6.684, 7.274, 16.02], [6.288, 8.51, 13.85], [5.032, 2.74, 17.273]]}, "run_times": ["melt and quench of 2 cells with the learned potential PET-MAD, 64 runs (166 atoms): 2,059 to 6,243 s each on 4 vCPUs (AMD EPYC, Intel Xeon).", "r²SCAN relaxation, 128 runs (166 atoms): 95 to 902 s each on 16 vCPUs (AMD EPYC, Intel Xeon).", "HSE06 single point, 4 runs (166 atoms): 474 to 616 s each on 16 vCPUs (AMD EPYC)."]}